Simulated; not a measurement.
{"formula": "La2Cu3Zn5", "space_group": "P-4m2", "property": "orbital make-up of the electronic states", "method": {"name": "r²SCAN, with Löwdin's projections of the states", "program": "our DFT code", "known_error": "In our tests on 61 crystals, our DFT code and VASP agreed within 0.05 eV on a centre and 1 point on a share nine times in ten, but another choice of orbitals often changes a share by 10 to 60% of itself, and typically moves a centre by 0.1 eV, or by 0.3 for an early metal's d and 0.7 for a metal's p."}, "notes": ["Our DFT code projects the states on free atoms' orbitals, made orthogonal by Löwdin's method, and our own script averages over energy, so counts and shares are approximate.", "A shell's centre is the mean energy of the middle 80% of its filled states, over all its element's atoms, and its marks are the means around their 10% and 90% points. Its count includes its share of the bonds, so a formally empty shell has one too.", "In our tests against measurement (in arXiv:1505.05245 and arXiv:2007.11150), r²SCAN put the d states of Zn and Cd 1.6 to 3.2 eV too high.", "Energies are from the Fermi level, and states are counted down to −12 eV, or −17 for La 5d and Zn 3d. A shell may have gaps between its marks, so its centre is a mean and needn't be a level. Weight in a distant band can pull a mark far out, and the centre too.", "Densities of states are of both spins, and are converged to about 5%, except beside narrow peaks and in dips. Those at the Fermi level are averaged over about 0.1 eV, so beside a steep edge they take in its tail.", "The d shell of La is wide enough to take in part of the neighbours' states, so its weight in the filled states and at the Fermi level can be too high.", "The f shell of La is empty in the free atom, so its count is mixed in from other states, and its weight in the filled states and at the Fermi level depends much on the projection."], "caution": "Some of these results are doubtful; see the notes after them.", "structure": {"cell": {"a": 4.322, "c": 9.886}, "sites": [["La", "2g", 0, 0.5, 0.2411], ["Cu", "1a", 0, 0, 0], ["Cu", "2g", 0, 0.5, 0.8839], ["Zn", "1b", 0.5, 0.5, 0], ["Zn", "1c", 0.5, 0.5, 0.5], ["Zn", "1d", 0, 0, 0.5], ["Zn", "2g", 0, 0.5, 0.6364]], "relaxed_in": "r²SCAN", "starting_structure": "a calculated one from the Alexandria database"}, "values": {"filled_shells": {"La 5d": {"electrons_per_atom": 2.7, "centre_eV": -2.13, "lower_mark_eV": -5.8, "upper_mark_eV": -0.2}, "La 4f": {"electrons_per_atom": 0.2, "centre_eV": -1.55, "lower_mark_eV": -4.7, "upper_mark_eV": -0.1}, "Cu 3d": {"electrons_per_atom": 9.8, "centre_eV": -3.11, "lower_mark_eV": -3.9, "upper_mark_eV": -2.2}, "Zn 3d": {"electrons_per_atom": 10.0, "centre_eV": -7.35, "lower_mark_eV": -7.7, "upper_mark_eV": -6.8}}, "states_at_the_fermi_level_per_eV_per_atom": 0.7, "mean_states_per_eV_per_atom_in_ranges_from_the_fermi_level": {"−1.5 to 0 eV": 0.47, "−0.3 to 0 eV": 0.6, "0 to 0.3 eV": 0.69, "0 to 1.5 eV": 0.5}, "shares_at_the_fermi_level_percent": {"La 5d": 45, "Cu 3d": 4, "La 4f": 4, "Zn 3d": 1, "the rest": 47}, "states_at_the_fermi_level_per_eV_per_atom_of_its_element": {"La 5d": 1.55, "La 4f": 0.14, "Cu 3d": 0.096, "Zn 3d": 0.011}}, "ground_state": {"method": "r²SCAN", "program": "our DFT code", "energy_above_hull_meV_per_atom": 60, "magnetic_order": "none"}, "repeats": [{"of": "the analysis of the shells", "report": ["Our own script projected VASP's r²SCAN states of our DFT code's structure on free atoms' orbitals, made orthogonal by Löwdin's method, so counts and shares are approximate.", "Filled states per atom, of the shells that this analysis covers, with their centre, and in brackets their mean energies around the 10% and the 90% mark: La 5d, 2.7 electrons at −2.12 eV (−5.73 to −0.21); La 4f, 0.2 electrons at −1.59 eV (−4.70 to −0.15); Cu 3d, 9.8 electrons at −3.12 eV (−3.92 to −2.18); Zn 3d, 10.0 electrons at −7.36 eV (−7.74 to −6.85).", "Energies are from the Fermi level, and states are counted down to −12 eV, or −17 for La 5d and Zn 3d. A shell may have gaps between its marks, and a little weight in a distant band can pull either one far out. The d shell of La is wide enough to take in part of its neighbours' states, so its count can be too high. The f shell of La is empty in the free atom, so what is counted in it is mixed in from other states, and depends much on the projection."]}, {"of": "the analysis of the Fermi level", "report": ["Our own script projected VASP's r²SCAN states of our DFT code's structure on free atoms' orbitals, made orthogonal by Löwdin's method, so counts and shares are approximate.", "States at the Fermi level, per eV and per atom of each element: La 5d 1.507, La 4f 0.135, Cu 3d 0.091 and Zn 3d 0.010. So the states there are 45% La 5d, 4% La 4f, 4% Cu 3d, 1% Zn 3d and 46% in other orbitals. The d shell of La is wide enough to take in part of its neighbours' states, so its share can be too high. The f shell of La is empty in the free atom, so its share depends much on the projection.", "All the states, of both spins, per eV and atom: 0.673 at the Fermi level. Below it they average 0.594 over 0.3 eV and 0.473 over 1.5 eV, and above it 0.688 and 0.501.", "Within 1.5 eV of the Fermi level, and averaged over about 0.1 eV, that density is highest (0.74) at +0.05 eV, and stays above half of that from −1.23 to +1.03 eV. It is lowest (0.32) at the upper end of that range."]}], "notes_on_the_results": {"notes": ["Within 1.5 eV of the Fermi level the density of states, per eV and atom and averaged over about 0.1 eV, is highest (0.74) at +0.05 eV. It stays above half of that from −1.23 to +1.38 eV. Within 1.5 eV of the Fermi level it is lowest (0.32) at the upper end of that range.", "The rest of the states lies in shells that aren't named, such as most elements' outer s, or in no orbital, as between the atoms. At the Fermi level it is so large that the named shells are a poor description. Most metals' empty p shells aren't projected on, so their neighbours' counts and shares take in part of that weight."]}, "run_times": {"this_property": ["Our DFT code, r²SCAN single point with density of states (10 atoms, 256 k-points, 1,575-point k-mesh for the density of states): 56 s on 16 vCPUs (Intel Xeon)."]}}